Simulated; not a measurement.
{"formula": "TiVSb", "space_group": "I4/mmm", "property": "plasma frequency and Fermi velocity", "method": {"name": "r²SCAN", "program": "The DFT code and BoltzTraP2 26.3.1", "known_error": "In our tests on 28 metals, its plasma frequencies missed the measured ones by 13% in the median and were mostly too high, most of all in the magnets Fe and FeSn, at 1.7 and 2.6 times the measured."}, "notes": ["BoltzTraP2 interpolated the bands from 322 irreducible k-points. The sums over the Fermi surface are at 300 K, without spin–orbit coupling. The plasma frequency is Drude's, unscreened. All electrons are taken to have one mean free path λ, which isn't calculated. Correlations that make electrons heavier are left out.", "These are the figures of the magnetic order that is given, and can change much with that order."], "caution": "The crystal's structure or ground state is in some doubt; see the notes after the results.", "structure": {"cell": {"a": 3.942, "c": 13.819}, "sites": [["Ti", "4e", 0, 0, 0.1572], ["V", "4c", 0, 0.5, 0], ["Sb", "4e", 0, 0, 0.3596]], "relaxed_in": "r²SCAN", "starting_structure": "a calculated one from the Alexandria database"}, "values": {"plasma_frequency_eV": 2.74, "rms_fermi_velocity_1e5_m_per_s": 2.93, "resistivity_times_mean_free_path_1e-16_ohm_m2": 20.0, "lowest_plasma_frequency_eV": 2.23, "highest_plasma_frequency_eV": 2.96, "resistivity_times_mean_free_path_along_best_axis_1e-16_ohm_m2": 17.3, "resistivity_times_mean_free_path_along_worst_axis_1e-16_ohm_m2": 28.7}, "ground_state": {"method": "r²SCAN", "program": "dft", "energy_above_hull_meV_per_atom": 15, "magnetic_order": "antiferromagnetic"}, "notes_on_the_results": {"notes": ["The plasma frequency is 2.96 eV in the ab plane and 2.23 along c, with a root mean square of 2.74. On their own k-mesh, these sums have 0.60 states per eV and atom at the Fermi level.", "The resistivity times λ is 17.3 × 10⁻¹⁶ Ω m² in the ab plane and 28.7 along c, with a harmonic mean of 20.0.", "The remaining notes are on the crystal's structure and ground state.", "Only some starts reach its moments, and DFT often gives such a metal moments that the real one lacks, so this one's may not be real."]}, "run_times": {"this_property": ["r²SCAN single point with band energies, 3 runs (6 atoms, 800 k-points, spin-polarised): from 11 s (bands at 147 k-points) to 19 s (bands at 320 k-points) on 16 vCPUs, summing to 44 s.", "BoltzTraP2, band interpolation and Boltzmann transport, 2 runs (6 atoms, 12 bands): 5 s (322 irreducible k-points) and 6 s (147 irreducible k-points) on 4 vCPUs (AMD EPYC).", "Together these used 12 vCPU-minutes."]}}